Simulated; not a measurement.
{"formula": "Ag3PdF7", "space_group": "Cm", "property": "piezoelectric response", "method": {"name": "r²SCAN, from the Berry phases and stresses of strained cells, the Born charges and the vibrations at Γ, at 0 K", "program": "dft", "known_error": "In our tests of r²SCAN on three crystals like wurtzite, d₃₃ was 2 to 20% from the measured one, and a soft crystal's coefficients, or those whose electrons' and atoms' parts largely cancel, can be much further off."}, "notes": ["The coefficients are the independent ones of one domain, in Voigt's notation, with x along a and y in the plane of a and b. e is for a held strain, and d for a free crystal. Both change sign in the inverted crystal.", "The remaining notes are on the crystal's structure and ground state.", "r²SCAN puts Cu's and Ag's filled d levels too high, so such a compound's gap is typically 1 to 2 eV too narrow, and can close."], "caution": "The crystal's structure or ground state is in some doubt; see the notes after the results.", "values": {"largest_longitudinal_e_C_per_m2": 0.48, "largest_longitudinal_d_pC_per_N": 25.2, "largest_shear_d_pC_per_N": 53.7, "size_of_hydrostatic_d_pC_per_N": 5.2, "largest_longitudinal_g_mV_m_per_N": 200, "largest_thickness_coupling_k2_percent": 4.6, "largest_shear_thickness_coupling_k2_percent": 17.8, "largest_clamped_film_e31f_C_per_m2": 0.96, "largest_harvesting_figure_GPa": 9.4, "e_C_per_m2": {"e11": 0.08, "e12": 0.16, "e13": 0.3, "e15": 0.04, "e24": 0.65, "e26": -0.18, "e31": -0.1, "e32": 0.0, "e33": -0.31, "e35": 0.19}, "d_pC_per_N": {"d11": -5.7, "d12": 2.2, "d13": 6.6, "d15": 6.0, "d24": 53.3, "d26": 6.1, "d31": -8.0, "d32": 13.1, "d33": -9.3, "d35": 21.7}, "elastic_constants_GPa": {"C11": 71.3, "C12": 42.6, "C13": 45.5, "C22": 65.3, "C23": 44.8, "C33": 66.7, "C44": 12.8, "C55": 19.3, "C66": 16.1, "C15": 15.4, "C25": -4.8, "C35": 4.1, "C46": -5.2}}, "structure": {"cell": {"a": 7.78, "b": 7.771, "c": 5.798, "beta": 118.3}, "sites": [["Ag", "2a", 0, 0, 0], ["Ag", "4b", 0.0012, 0.2366, 0.406], ["Pd", "2a", 0.4944, 0, -0.0852], ["F", "2a", 0.3564, 0, 0.1218], ["F", "2a", 0.6437, 0, 0.7268], ["F", "2a", 0.98, 0, 0.602], ["F", "4b", 0.1586, 0.3161, 0.1444], ["F", "4b", 0.3318, 0.1788, 0.6825]], "relaxed_in": "r²SCAN", "starting_structure": "a calculated one from the Alexandria database"}, "ground_state": {"method": "r²SCAN", "program": "dft", "energy_above_hull_meV_per_atom": 29, "magnetic_order": "none"}, "notes_on_the_results": {"notes": ["The longitudinal e is largest in size along (x, y, z) = (−0.43, 0.00, 0.90), at −0.48 C/m². Of that, +0.02 comes from the electrons with the atoms held, and −0.50 from the atoms' shifts, to which the vibration at 95 cm⁻¹ (46% Ag, 38% F and 16% Pd, by kinetic energy) gives −0.39.", "A plate's most nearly longitudinal thickness vibration has a coupling k² of up to 4.6%, with the plate's normal along (x, y, z) = (−0.51, 0.00, 0.86). Along it, the static permittivity with the cell held is 8.5, and the stiffness against stretching is 61 GPa. A shear thickness vibration's k² is up to 17.8%, with the normal along (x, y, z) = (0.41, 0.91, 0.04). Its motion is along (x, y, z) = (−0.23, 0.16, 0.96), with an e of 0.57 C/m² in size and a stiffness at zero field of 14.0 GPa. The static permittivity along that normal is 12.0.", "In a film that its substrate holds in the plane, the transverse coefficient e₃₁,f, which is the charge on its faces for a stretch in the plane, is up to 0.96 C/m² in size, with the film's normal along (x, y, z) = (−0.26, 0.79, 0.55). With that normal, e₃₁,f is −0.96 C/m² for a stretch along (x, y, z) = (−0.25, −0.61, 0.75), against −0.28 for one across that. Of the −0.96, +0.05 comes from the electrons with the atoms held, and −1.01 from the atoms' shifts, to which the vibration at 38 cm⁻¹ (69% Ag and 28% F, by kinetic energy) gives −0.56. The harvesting figure e₃₁,f²/ε is up to 9.4 GPa, with the normal along (x, y, z) = (−0.30, 0.78, 0.55), where the film's relative permittivity is 11.1.", "In size, the largest longitudinal d is 25.2 pC/N, along (x, y, z) = (0.17, 0.82, 0.55). The largest voltage coefficient g of a plate with electrodes on its faces, which is d over the free crystal's permittivity, both along its normal, is 200 mV m/N, along c, which is (x, y, z) = (−0.47, 0.00, 0.88). The largest shear coefficient of any cut is 53.7 pC/N in size, with the field along b, and the shear in a plane that contains the field. The hydrostatic coefficient, which is the polarisation that an equal pressure on all sides gives, is 5.2 pC/N in size.", "The remaining notes are on the crystal's structure and ground state.", "The crystal's relaxation moved far from the starting structure."]}, "run_times": {"this_property": ["r²SCAN DFPT Γ-point phonons, permittivity and Born charges with their ground state (11 atoms, 144 k-points, further k-points of its own for the field's response): 2.1 min on 16 vCPUs (Intel Xeon).", "r²SCAN DFPT Γ-point phonons with their ground state (11 atoms, 567 k-points): 4.0 min on 16 vCPUs (Intel Xeon).", "r²SCAN single point with Berry-phase polarisation, 9 runs (11 atoms, 648 k-points): 14 to 89 s each on 16 vCPUs, summing to 6.0 min.", "Together these used 3.2 vCPU-hours."]}}